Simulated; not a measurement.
{"formula": "ZrAuGa", "space_group": "F-43m", "property": "relaxed structure and formation energy", "method": {"name": "r²SCAN", "program": "our DFT code", "known_error": "On alloys and other crystals with few anions or none in our tests, it missed measured formation enthalpies by 0.05 eV per atom and volumes by 1.5% on average. Its competing phases and elements may have used any of our builds. Put on one zero, their energies agreed within 0.13 meV per atom in nine of ten, but about one magnetic run in fifty ended in another state."}, "notes": ["A learned potential took the relaxation's first steps, and DFT finished it. No distortion of lower symmetry was looked for, except any that an order of spins or orbitals brings, so the crystal may be unstable against one.", "The values with spin–orbit coupling rest on a further run, with no atom moved. All the others leave it out. In our tests on six compounds, our DFT code and VASP differed by 0.01 eV per atom on average in the coupling's effect on the formation energy.", "The hull is built from a list of measured and predicted phases of these elements, in the same method. Most of those were relaxed by a learned potential and then loosely by DFT, which in a few left the potential's cell as it was.", "In our tests the cohesive energies of 22 transition metals missed by 0.4 eV per atom on average, and a compound carries its elements' errors in proportion.", "The formation energy is relative to ω-Zr (lower in r²SCAN than its usual form), fcc Au and α-Ga.", "In an intermetallic compound, boride, carbide or silicide of a transition metal, the gap in r²SCAN can be too wide as well as too narrow.", "With spin–orbit coupling a gap in r²SCAN is usually too narrow, so it needn't be nearer the real one than the gap without."], "values": {"formation_energy_eV_per_atom": -0.649, "energy_above_hull_meV_per_atom": 31, "cohesive_energy_eV_per_atom": 4.63, "band_gap_eV": 0.79, "gap_is_direct": false, "least_direct_gap_eV": 0.88, "density_g_per_cm3": 9.67, "volume_Å3_per_atom": 20.49, "magnetic_order": "none", "formation_energy_with_spin_orbit_eV_per_atom": -0.692, "band_gap_with_spin_orbit_eV": 0.66, "least_direct_gap_with_spin_orbit_eV": 0.78, "dimensions_of_bonding": 3, "is_polar": false, "nearest_neighbours_Å": {"Au–Ga": 2.71, "Zr–Au": 2.71}, "neighbours": {"Zr": "4 Au at 2.71 Å and 6 Ga at 3.13 Å", "Au": "4 Ga at 2.71 Å and 4 Zr at 2.71 Å", "Ga": "4 Au at 2.71 Å and 6 Zr at 3.13 Å"}, "lowest_mixture_of_other_formulas": [{"formula": "Zr2AuGa3", "space_group": "Cm", "share_of_atoms": 0.667, "formation_energy_eV_per_atom": -0.645, "structure_is_by_analogy": true}, {"formula": "ZrAu2", "space_group": "I4/mmm", "share_of_atoms": 0.333, "formation_energy_eV_per_atom": -0.637, "structure_is_from": "the Materials Project"}], "energy_above_that_mixture_meV_per_atom": -6}, "structure": {"cell": {"a": 6.265}, "sites": [["Zr", "4a", 0, 0, 0], ["Au", "4c", 0.25, 0.25, 0.25], ["Ga", "4b", 0.5, 0.5, 0.5]], "relaxed_in": "r²SCAN", "before_relaxation": {"source": "a calculated one from the Alexandria database", "space_group": "F-43m", "cell": {"a": 6.315}, "sites": [["Zr", "4a", 0, 0, 0], ["Au", "4c", 0.25, 0.25, 0.25], ["Ga", "4b", 0.5, 0.5, 0.5]]}}, "notes_on_the_results": {"notes": ["The crystal lies 31 meV per atom above another structure of this formula, one from the Materials Project in space group P-6m2. That structure has a formation energy of −0.680 eV per atom and 18.5 Å³ per atom, and is listed with 6 atoms in its primitive cell. On its own mesh of k-points, that structure's gap is zero in r²SCAN. The Materials Project or the COD lists a sample in that space group.", "The relaxed crystal is itself among the listed phases, one built by analogy with a form of ZrAuIn.", "No moments survive from a start with parallel spins.", "The band gap is indirect, from Γ to X. The least direct gap lies at X."]}, "run_times": {"relaxation_and_ground_state": ["The learned potential PET-MAD, first guess at the structure, which DFT may not use (3 atoms): 21 s on 4 vCPUs (AMD EPYC).", "Our DFT code, r²SCAN single point, 4 runs (3 atoms): from 4 s (5×5×5 k-mesh, spin-polarised) to 9 s (864 k-points) on 4 vCPUs (Intel Xeon), summing to 22 s.", "Our DFT code, r²SCAN relaxation (3 atoms, 7×7×7 k-mesh, 4 steps): 10 s on 4 vCPUs (Intel Xeon).", "Our DFT code, r²SCAN single point with band energies, 3 runs (3 atoms, 7×7×7 k-mesh): from 4 s (bands at 73 k-points) to 8 s (bands at 11 k-points) on 4 vCPUs (Intel Xeon), summing to 16 s.", "Our DFT code, r²SCAN+SOC single point with band energies, 2 runs (3 atoms, 6×6×6 k-mesh): 7 s (with a search for the band edges over many further k-points) and 13 s (bands at 9 k-points) on 4 vCPUs (Intel Xeon).", "Together these used 5.9 vCPU-minutes."]}}